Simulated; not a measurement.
{"formula": "CsNaTe", "space_group": "P4/nmm", "property": "point defect", "of": {"defect": "interstitial Te"}, "method": {"name": "HSE06 supercell at one k-point, with the atoms held where r²SCAN+rVV10 left them after a search in PBEsol, and corrected for its size", "program": "VASP 6.6.1, with our DFT code for the band gap and the permittivities, and pydefect 0.10.1 for the correction"}, "notes": ["Charges from 0 to −2 were calculated, in a supercell of 48 atoms whose images lie 13.6 Å apart. There, at one mean-value k-point, away from Γ, VASP relaxed nine defect structures with PBEsol, and then, with r²SCAN+rVV10, the best at each charge that the defect held. A relaxation stops, often at its first step in the second functional, once it is predicted to gain under 4 meV more in the first or 8 meV in the second, and that gain is counted. One that runs out of steps may have up to 50 meV left. The size correction (after Kumagai and Oba) uses a static permittivity of 7.3 to 7.6 by axis.", "The remaining notes are on the crystal's structure and ground state.", "The gap in r²SCAN+rVV10 is typically 20 to 30% too narrow, by our tests.", "With spin–orbit coupling a gap in r²SCAN+rVV10 is usually too narrow, so it needn't be nearer the real one than the gap without."], "caution": "Some of these results are doubtful; see the notes after them.", "values": {"host_band_gap_eV": 2.9, "stable_charges": [0, -2], "further_charges_may_be_stable": true, "transition_levels": [{"charges": "0/-2", "above_valence_band_eV": 2.35, "below_conduction_band_eV": 0.54}]}, "structure": {"origin_choice": 2, "cell": {"a": 5.278, "c": 8.508}, "sites": [["Cs", "2c", 0.25, 0.25, 0.3449], ["Na", "2a", 0.75, 0.25, 0], ["Te", "2c", 0.25, 0.25, 0.7998]], "relaxed_in": "r²SCAN+rVV10", "starting_structure": "a calculated one from the Materials Project"}, "ground_state": {"method": "r²SCAN+rVV10", "program": "our DFT code", "energy_above_hull_meV_per_atom": 0, "magnetic_order": "none"}, "notes_on_the_results": {"notes": ["VASP then ran HSE06 on three of the defect's structures and on the perfect cell, with the atoms held. Those are the states that were stable in r²SCAN or might become so, and the hybrid hasn't tested any other charge. The valence-band top is the perfect cell's highest level, moved by r²SCAN's step from its k-point to the true top, and the gap of 2.9 eV is HSE06's by our DFT code. These values leave out spin–orbit coupling, which narrows the ground state's gap by 0.25 eV.", "As the Fermi level rises through the gap, the defect's charge goes from 0 to −2. (0/−2) lies 2.35 eV above the valence-band top and 0.54 eV below the conduction-band bottom. It takes more than one electron at once (negative U), and there the charge −1 lies 0.13 eV higher. No positive state was found to be stable in the gap.", "Counting from the valence-band top, the study from r²SCAN+rVV10's energies, in the same gap, has (0/−2) at 2.26 eV.", "At a charge of −2, it has 3 Na at 3.08 to 3.14 Å and 4 Cs at 3.32 to 3.92 Å, and one Cs atom has moved 2.3 Å away from it. At a charge of 0, it has 1 Te at 2.69 Å and 1 Cs at 3.20 Å, and one Te atom has moved 1.0 Å away from it.", "No run was made at a positive charge, since the search stops where PBEsol shows no level of the defect's own for more holes, so such a state isn't ruled out.", "Only its likeliest places were calculated, so a lower one may have been missed. At a charge of −2 it has pushed one Cs so far that it may have taken that atom's site, and left that atom as the interstitial. The two may then cost less apart. Only the nearest neighbours are listed, so longer bonds may be left out.", "HSE06 often makes so wide a gap too narrow, by a few tenths of an eV or, in the widest, by over 2 eV, so levels may lie further from one edge or both than is given, and one just inside the true gap may be missed.", "The remaining notes are on the crystal's structure and ground state.", "Learned potentials relaxed some other structures of this formula and put them higher, and DFT didn't calculate them, so one may still be lower."], "on_the_method": {"known_error": "This sort of defect wasn't checked systematically, but donors' levels deeper than 0.1 eV were 0.3 eV from measured ones on average, and anion vacancies' 0.5 eV."}}, "run_times": {"this_property": ["Our DFT code, r²SCAN single point, 2 runs (6 atoms): 7 s (36 k-points) and 8 s (150 k-points) on 4 vCPUs (AMD EPYC).", "Our DFT code, r²SCAN single point with band energies, 2 runs (6 atoms, 36 k-points): 8 s (bands at 12 k-points) and 12 s (bands at 46 k-points) on 4 vCPUs (AMD EPYC).", "Our DFT code, HSE06 single point with band energies (6 atoms, 75 k-points, bands at 2 k-points): 43 s on 16 vCPUs (Intel Xeon).", "Our DFT code, r²SCAN single point with band energies (6 atoms, 72 k-points, bands at 4 k-points): 13 s on 4 vCPUs (Intel Xeon).", "Our DFT code, r²SCAN DFPT Γ-point phonons, permittivity and Born charges with their ground state (6 atoms, 64 k-points, further k-points of its own for the field's response): 15 s on 16 vCPUs (AMD EPYC).", "pydefect, finite-size charge corrections, 8 runs: 2 to 3 s each on 4 vCPUs, summing to 20 s.", "Its runs, timed or not, include those on the perfect crystal, and the semilocal search for the defect's structures."]}}